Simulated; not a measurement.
{"formula": "MgPaSbO6", "space_group": "P-31c", "property": "orbital make-up of the electronic states", "method": {"name": "r²SCAN, with Löwdin's projections of the states", "program": "our DFT code", "known_error": "In our tests on 61 crystals, our DFT code and VASP agreed within 0.05 eV on a centre and 1 point on a share nine times in ten, but another choice of orbitals often changes a share by 10 to 60% of itself, and typically moves a centre by 0.1 eV, or by 0.3 for an early metal's d and 0.7 for a metal's p."}, "notes": ["Our DFT code projects the states on free atoms' orbitals, made orthogonal by Löwdin's method, and our own script averages over energy, so counts and shares are approximate.", "A shell's centre is the mean energy of the middle 80% of its filled states, over all its element's atoms, and its marks are the means around their 10% and 90% points. Its count includes its share of the bonds, so a formally empty shell has one too.", "What a shell has below the lowest energy that is counted, as in the 2s bands of N, O and F, is left out, so its count can be short.", "Energies are from the valence-band top, and states are counted down to −12 eV, or −17 for Sb 5s. A shell may have gaps between its marks, so its centre is a mean and needn't be a level. Weight in a distant band can pull a mark far out, and the centre too.", "In reality the 5f states of Pa are much changed by spin–orbit coupling and by correlation, which are left out, so their figures are only a rough guide.", "The shares of the highest filled and the lowest empty state are means over any states that are degenerate with them. Those within 0.3 eV can differ, since a flatter band nearby can outweigh that state.", "The rest of the states lies in shells that aren't named, such as most elements' outer s, or in no orbital, as between the atoms. Most metals' empty p shells aren't projected on, so their neighbours' counts and shares take in part of that weight.", "The d shell of Pa is wide enough to take in part of the neighbours' states, so its weight in the filled states can be too high.", "These states are calculated without spin–orbit coupling, which would split Sb 5p.", "The remaining notes are on the crystal's structure and ground state.", "Few compounds of Pa have been made, so a missing competing phase is likelier than usual.", "Where empty 5f levels set the gap, that in r²SCAN can be far narrower than a hybrid functional's, and we haven't tested it against measurement.", "With spin–orbit coupling a gap in r²SCAN is usually too narrow, so it needn't be nearer the real one than the gap without."], "values": {"filled_shells": {"Pa 6d": {"electrons_per_atom": 1.5, "centre_eV": -3.13, "lower_mark_eV": -5.2, "upper_mark_eV": -1.3}, "Pa 5f": {"electrons_per_atom": 1.4, "centre_eV": -1.76, "lower_mark_eV": -3.9, "upper_mark_eV": -0.8}, "Sb 5s": {"electrons_per_atom": 0.7, "centre_eV": -7.53, "lower_mark_eV": -12.1, "upper_mark_eV": -6.9}, "Sb 5p": {"electrons_per_atom": 1.0, "centre_eV": -4.38, "lower_mark_eV": -5.0, "upper_mark_eV": -3.0}, "O 2p": {"electrons_per_atom": 4.9, "centre_eV": -2.06, "lower_mark_eV": -4.6, "upper_mark_eV": -0.5}}, "shares_within_0.3_eV_of_the_valence_band_top_percent": {"O 2p": 94, "Pa 6d": 1, "Pa 5f": 1, "Sb 5p": 1, "the rest": 4}, "shares_within_0.3_eV_of_the_conduction_band_bottom_percent": {"Pa 5f": 96, "Sb 5s": 1, "O 2p": 1, "the rest": 1}, "shares_of_the_highest_filled_state_percent": {"O 2p": 95, "Sb 5p": 1, "the rest": 4}, "shares_of_the_lowest_empty_state_percent": {"Pa 5f": 84, "Sb 5s": 10, "O 2p": 3, "the rest": 3}}, "structure": {"cell": {"a": 5.189, "c": 9.574}, "sites": [["Mg", "2c", "1/3", "2/3", 0.25], ["Pa", "2b", 0, 0, 0], ["Sb", "2d", "2/3", "1/3", 0.25], ["O", "12i", 0.0142, 0.351, 0.6343]], "relaxed_in": "r²SCAN", "starting_structure": "a calculated one from the Alexandria database"}, "ground_state": {"method": "r²SCAN", "program": "our DFT code", "energy_above_hull_meV_per_atom": 17, "magnetic_order": "none"}, "run_times": {"this_property": ["Our DFT code, r²SCAN single point with density of states (18 atoms, 108 k-points, 1,014-point k-mesh for the density of states): 26 s on 16 vCPUs (Intel Xeon)."]}}